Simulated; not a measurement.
{"series": "the step X• + NH₃ → X–NH₂ + H (X is the site's own atom), at the dangling bonds in a stack of SiO₂ on Ge(001)", "what_changes": "the site", "about": "These values are gathered from the members' own records, and the series may have further members that aren't given here. A pair of members is compared in the methods that have both. The methods disagree on it if two put it in opposite orders, each by more than any stated margin, and it's otherwise too close to tell if one is within that margin. Signs are counted likewise. A percentage is null where the mean size is within the margin. Agreement between methods doesn't show that they're right.", "quantities": [{"quantity": "the reverse barrier, in eV", "methods_and_checks": ["Plane-wave PAW DFT, with waves that fade out about a cutoff of 510 eV and end at 561, the one k-point (¼, ¼, ¼) and 0.01 eV of Gaussian smearing. A learned potential proposed each route, and r²SCAN and HSE06 each relaxed its ends and its elastic band, unless a member's note says otherwise. The other hybrids are single points on HSE06's path, and the other functionals on r²SCAN's. Each member has its own lowest route, so the partner atoms can differ, as well as what the series changes. A route has a start and an end. Each is this route's own local minimum, with the reactants or the products side by side, and their lowest form can lie well under it. A site alone was relaxed once from the clean stack's structure, with no search for lower forms. Against 10 measured activation energies of H₂'s reaction with dangling bonds and of the H's loss, with zero-point terms, HSE06 was 0.35 eV off on average (16% of their size). That missed our marks, but beat predicting no change between like cases. The others' mean misses were: HISS 0.36 eV (17%), r²SCAN 0.39 eV (18%). At the Si and Ge of a channel, its barriers counted from H₂ in the gas were on average 0.33 eV too low (21%), and its energies to free an H atom 0.48 eV too high (18%). Some of the measured barriers count from H₂ dissolved in the oxide, which could move that first error by 0.1 eV (6%) either way. Those are all in Si, SiGe, SiC or SiO₂, and no other material's, passivant's or step's energy was checked."], "members": [{"member": "a dangling bond on Ge, backed by three Ge, at H97, 0.7 Å into the Ge from interface 1, Ge(001) under SiO₂", "note": "In HSE06 the step between the relaxed ends differs from its name, as Ge83–Ge92 also breaks, Ge83–N202 also forms and Ge92–N202 is bonded at both ends. In HSE06 and r²SCAN the H that is given off ends bonded to Ge92, and not as a free atom. In HSE06 the path passes a well of at least 0.54 eV, so it is more than one step, and only one of its tops was climbed. In r²SCAN the step between the relaxed ends differs from its name, as Ge83–Ge92 also breaks and Ge92–N202 is bonded at both ends. The two paths differ in whether Ge83–N202 changes, so some of the functionals' spread may come from that. HSE06's end relaxed to another structure than r²SCAN's, with an atom over 0.7 Å away, so their reaction energies and the barriers from there can't be compared.", "r²SCAN": 0.91, "r²SCAN+rVV10": 0.92, "RPBE": 0.99}, {"member": "a dangling bond on Ge, backed by two Ge and one O, at H98, 0.6 Å into the Ge from interface 1, Ge(001) under SiO₂", "note": "In HSE06 and r²SCAN the step between the relaxed ends differs from its name, as Ge94–N202 is bonded at both ends. In HSE06 and r²SCAN the H that is given off ends bonded to Ge86, and not as a free atom. In r²SCAN another route's start, with the reactants placed otherwise, lies 0.18 eV under this one's, so the barrier from there is that much higher.", "HSE06": 0.35, "HISS": 0.39, "LC-ωPBE": 0.45, "r²SCAN": 0.37, "r²SCAN+rVV10": 0.36}, {"member": "a dangling bond on Si, backed by two O and one Ge, at H101, 1.1 Å into the amorphous SiO₂ from interface 2, Ge(001) under SiO₂", "note": "In HSE06 and r²SCAN the step between the relaxed ends differs from its name, as Si100–N202 is bonded at both ends. In HSE06 and r²SCAN the H that is given off ends bonded to Ge11, and not as a free atom. In HSE06 the program warned that an end may lie above its minimum, which would make the barrier from it too low. In HSE06 the path passes a well of at least 0.73 eV, so it is more than one step, and only one of its tops was climbed. In HSE06 the path dips at least 0.73 eV under its end on that side of the top, so the barrier from that dip is higher. In r²SCAN another route's end, with the products placed otherwise, lies 0.76 eV under this one's, so the barrier from there is that much higher.", "HSE06": 0.32, "HISS": 0.43, "LC-ωPBE": 0.48, "r²SCAN": 0.32, "r²SCAN+rVV10": 0.3, "RPBE": 0.19}], "agreement": {"margin": 0.05, "all methods": {"on_each_member's_sign": {"agree": 3, "disagree": 0}, "on_each_pair's_order": {"agree": 2, "disagree": 0, "too_close_to_tell": 1}}, "r²SCAN+rVV10 against r²SCAN": {"on_each_member's_sign": {"agree": 3, "disagree": 0}, "on_each_pair's_order": {"agree": 2, "disagree": 0, "too_close_to_tell": 1}, "mean_difference": -0.00667, "mean_absolute_difference_as_percent_of_the_mean_size": 2.5, "mean_absolute_difference_in_changes_between_members_as_percent_of_their_mean_size": 5.1}, "RPBE against r²SCAN": {"on_each_member's_sign": {"agree": 2, "disagree": 0}, "on_each_pair's_order": {"agree": 1, "disagree": 0}, "mean_difference": -0.025, "mean_absolute_difference_as_percent_of_the_mean_size": 17.1, "mean_absolute_difference_in_changes_between_members_as_percent_of_their_mean_size": 35.6}, "HSE06 against r²SCAN": {"on_each_member's_sign": {"agree": 2, "disagree": 0}, "on_each_pair's_order": {"agree": 0, "disagree": 0, "too_close_to_tell": 1}, "mean_difference": -0.01, "mean_absolute_difference_as_percent_of_the_mean_size": 2.9, "mean_absolute_difference_in_changes_between_members_as_percent_of_their_mean_size": null}, "HISS against r²SCAN": {"on_each_member's_sign": {"agree": 2, "disagree": 0}, "on_each_pair's_order": {"agree": 0, "disagree": 0, "too_close_to_tell": 1}, "mean_difference": 0.065, "mean_absolute_difference_as_percent_of_the_mean_size": 18.8, "mean_absolute_difference_in_changes_between_members_as_percent_of_their_mean_size": null}, "LC-ωPBE against r²SCAN": {"on_each_member's_sign": {"agree": 2, "disagree": 0}, "on_each_pair's_order": {"agree": 0, "disagree": 0, "too_close_to_tell": 1}, "mean_difference": 0.12, "mean_absolute_difference_as_percent_of_the_mean_size": 34.8, "mean_absolute_difference_in_changes_between_members_as_percent_of_their_mean_size": null}}}, {"quantity": "the top's height over the separated reactants, with the site neutral, any molecule in the gas and any carrier at the band edge of Ge, in eV", "methods_and_checks": ["Plane-wave PAW DFT, with waves that fade out about a cutoff of 510 eV and end at 561, the one k-point (¼, ¼, ¼) and 0.01 eV of Gaussian smearing. A learned potential proposed each route, and r²SCAN and HSE06 each relaxed its ends and its elastic band, unless a member's note says otherwise. The other hybrids are single points on HSE06's path, and the other functionals on r²SCAN's. Each member has its own lowest route, so the partner atoms can differ, as well as what the series changes. A route has a start and an end. Each is this route's own local minimum, with the reactants or the products side by side, and their lowest form can lie well under it. A site alone was relaxed once from the clean stack's structure, with no search for lower forms. Against 10 measured activation energies of H₂'s reaction with dangling bonds and of the H's loss, with zero-point terms, HSE06 was 0.35 eV off on average (16% of their size). That missed our marks, but beat predicting no change between like cases. The others' mean misses were: HISS 0.36 eV (17%), r²SCAN 0.39 eV (18%). At the Si and Ge of a channel, its barriers counted from H₂ in the gas were on average 0.33 eV too low (21%), and its energies to free an H atom 0.48 eV too high (18%). Some of the measured barriers count from H₂ dissolved in the oxide, which could move that first error by 0.1 eV (6%) either way. Those are all in Si, SiGe, SiC or SiO₂, and no other material's, passivant's or step's energy was checked."], "members": [{"member": "a dangling bond on Ge, backed by three Ge, at H97, 0.7 Å into the Ge from interface 1, Ge(001) under SiO₂", "note": "In HSE06 the step between the relaxed ends differs from its name, as Ge83–Ge92 also breaks, Ge83–N202 also forms and Ge92–N202 is bonded at both ends. In HSE06 and r²SCAN the H that is given off ends bonded to Ge92, and not as a free atom. In HSE06 the path passes a well of at least 0.54 eV, so it is more than one step, and only one of its tops was climbed. In r²SCAN the step between the relaxed ends differs from its name, as Ge83–Ge92 also breaks and Ge92–N202 is bonded at both ends. The two paths differ in whether Ge83–N202 changes, so some of the functionals' spread may come from that. HSE06's end relaxed to another structure than r²SCAN's, with an atom over 0.7 Å away, so their reaction energies and the barriers from there can't be compared.", "HSE06": 1.94, "HISS": 1.93, "LC-ωPBE": 1.89, "r²SCAN": 1.63, "r²SCAN+rVV10": 1.38, "RPBE": 2.44}, {"member": "a dangling bond on Ge, backed by two Ge and one O, at H98, 0.6 Å into the Ge from interface 1, Ge(001) under SiO₂", "note": "In HSE06 and r²SCAN the step between the relaxed ends differs from its name, as Ge94–N202 is bonded at both ends. In HSE06 and r²SCAN the H that is given off ends bonded to Ge86, and not as a free atom. In r²SCAN another route's start, with the reactants placed otherwise, lies 0.18 eV under this one's, so the barrier from there is that much higher.", "HSE06": 1.84, "HISS": 1.84, "LC-ωPBE": 1.82, "r²SCAN": 1.54, "r²SCAN+rVV10": 1.27, "RPBE": 2.35}, {"member": "a dangling bond on Si, backed by two O and one Ge, at H101, 1.1 Å into the amorphous SiO₂ from interface 2, Ge(001) under SiO₂", "note": "In HSE06 and r²SCAN the step between the relaxed ends differs from its name, as Si100–N202 is bonded at both ends. In HSE06 and r²SCAN the H that is given off ends bonded to Ge11, and not as a free atom. In HSE06 the program warned that an end may lie above its minimum, which would make the barrier from it too low. In HSE06 the path passes a well of at least 0.73 eV, so it is more than one step, and only one of its tops was climbed. In HSE06 the path dips at least 0.73 eV under its end on that side of the top, so the barrier from that dip is higher. In r²SCAN another route's end, with the products placed otherwise, lies 0.76 eV under this one's, so the barrier from there is that much higher.", "HSE06": 0.37, "HISS": 0.39, "LC-ωPBE": 0.5, "r²SCAN": 0.07, "r²SCAN+rVV10": -0.18, "RPBE": 0.85}], "agreement": {"margin": 0.05, "all methods": {"on_each_member's_sign": {"agree": 2, "disagree": 1}, "on_each_pair's_order": {"agree": 3, "disagree": 0}}, "HISS against HSE06": {"on_each_member's_sign": {"agree": 3, "disagree": 0}, "on_each_pair's_order": {"agree": 3, "disagree": 0}, "mean_difference": 0.00333, "mean_absolute_difference_as_percent_of_the_mean_size": 0.7, "mean_absolute_difference_in_changes_between_members_as_percent_of_their_mean_size": 1.9}, "LC-ωPBE against HSE06": {"on_each_member's_sign": {"agree": 3, "disagree": 0}, "on_each_pair's_order": {"agree": 3, "disagree": 0}, "mean_difference": 0.02, "mean_absolute_difference_as_percent_of_the_mean_size": 4.8, "mean_absolute_difference_in_changes_between_members_as_percent_of_their_mean_size": 11.5}, "r²SCAN against HSE06": {"on_each_member's_sign": {"agree": 3, "disagree": 0}, "on_each_pair's_order": {"agree": 3, "disagree": 0}, "mean_difference": -0.303, "mean_absolute_difference_as_percent_of_the_mean_size": 21.9, "mean_absolute_difference_in_changes_between_members_as_percent_of_their_mean_size": 0.6}, "r²SCAN+rVV10 against HSE06": {"on_each_member's_sign": {"agree": 2, "disagree": 1}, "on_each_pair's_order": {"agree": 3, "disagree": 0}, "mean_difference": -0.56, "mean_absolute_difference_as_percent_of_the_mean_size": 40.5, "mean_absolute_difference_in_changes_between_members_as_percent_of_their_mean_size": 1.3}, "RPBE against HSE06": {"on_each_member's_sign": {"agree": 3, "disagree": 0}, "on_each_pair's_order": {"agree": 3, "disagree": 0}, "mean_difference": 0.497, "mean_absolute_difference_as_percent_of_the_mean_size": 35.9, "mean_absolute_difference_in_changes_between_members_as_percent_of_their_mean_size": 1.9}}}]}